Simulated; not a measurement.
{"formula": "BaEuInNbO6", "space_group": "F-43m", "property": "band gap", "method": {"name": "HSE06, without phonons or spin–orbit coupling", "program": "our DFT code", "known_error": "In our tests on three rock-salt chalcogenides of divalent europium, HSE06's gap was 1 to 1.5 eV narrower than the measured one, and we have no test on its other compounds."}, "notes": ["The least direct gap is taken within one spin.", "With divalent europium this gap depends on the code: VASP's is usually about 0.3 eV narrower than our DFT code's.", "HSE06 with spin–orbit coupling isn't set up here for magnets.", "Spin–orbit coupling, which is left out, may change this gap.", "The remaining notes are on the crystal's structure and ground state.", "r²SCAN can make the volume of a compound of divalent Eu 5% too small.", "r²SCAN puts europium's filled 4f states too high, so the real gap may be much wider than r²SCAN's.", "r²SCAN can choose the wrong magnetic order, or give one to a crystal that really has none."], "values": {"band_gap_eV": 2.83, "gap_type": "indirect", "valence_top_at": "Γ", "conduction_bottom_at": "X", "least_direct_gap_eV": 2.87, "least_direct_gap_at": "Γ", "band_gap_with_spin_orbit_eV": null}, "structure": {"cell": {"a": 8.237}, "sites": [["Ba", "4a", 0, 0, 0], ["Eu", "4b", 0.5, 0.5, 0.5], ["In", "4c", 0.25, 0.25, 0.25], ["Nb", "4d", 0.75, 0.75, 0.75], ["O", "24g", 0.5093, 0.25, 0.25]], "relaxed_in": "r²SCAN", "starting_structure": "a calculated one from the Alexandria database"}, "ground_state": {"method": "r²SCAN", "program": "our DFT code", "energy_above_hull_meV_per_atom": 45, "band_gap_eV": 0.89, "magnetic_order": "ferromagnetic"}, "notes_on_the_results": {"notes": ["Both edges belong to the majority spin."]}, "run_times": {"this_property": ["Our DFT code, HSE06 single point with band energies (10 atoms, 4×4×4 k-mesh, bands at 1 k-point, spin-polarised): 31 s on 16 vCPUs (Intel Xeon)."]}}